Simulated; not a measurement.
{"formula": "UNi2B2C", "space_group": "I4/mmm", "property": "surface energy and work function", "of": {"face": "(1 0 1)", "terminations": ["Ni, with B at 0.35 Å beneath it as cut", "U, with Ni at 0.84 Å beneath it as cut"]}, "method": {"name": "r²SCAN on a slab", "program": "dft", "known_error": "In our r²SCAN tests on four faces of Fe and Ni, work functions were 0.25 to 1.0 eV too low, and Fe's mean surface energy matched measurement; other magnets' are untested."}, "notes": ["The slab was started in the crystal's magnetic order, and no other was tried at the face.", "Its f electrons can settle in other orbitals than the crystal's, which isn't checked directly. In our tests that moved a metal's surface energy by about 0.1 J/m², and made an oxide's far too high.", "The surface stress is rough: in our test on one face of a metal, it went from 0.8 to 1.9 N/m with the mesh and the thickness.", "The moments are sizes, for each element's outermost atoms, however deep those lie. Each is within a sphere whose radius is about 0.4 of its atom's shortest bond, so a change in that bond at the face changes the value by that alone.", "The slab's two sides differ, so its energy and stress are their means, and any pair of numbers is in the order of the terminations.", "The slab is bare and stoichiometric. A learned potential (PET-OMat) chose its cut and starting positions, from which r²SCAN relaxed it, with its middle held. A reconstruction may have been missed, and no other thickness was tried.", "The values leave out spin–orbit coupling.", "The remaining notes are on the crystal's structure and ground state.", "A partly filled 5f shell has several states in r²SCAN, and a calculation can end in one that is up to 0.1 eV per atom above the lowest, with another gap and another ranking of the magnetic orders. In our tests, r²SCAN's volumes for metals with moments on uranium ran from 4% too small to 7% too large.", "DFT can miss strong correlation in the 5f bands of uranium, so the real states at the Fermi level may be quite different.", "r²SCAN can give a metal moments that are too large, or that the real one lacks, and can choose the wrong order."], "caution": "Some of these results are doubtful; see the notes after them.", "values": {"mean_surface_energy_J_per_m2": 2.46, "work_function_eV": [4.74, 2.76], "mean_tensile_surface_stress_averaged_over_directions_N_per_m": 0.8, "outer_atoms_move_out_from_slab_middle_A": [{"Ni": -0.3}, {"U": -0.12}], "moment_within_spheres_of_topmost_atoms_μB": [{"U": 1.53}, {"U": 2.12}], "their_moment_within_spheres_in_the_crystal_μB": [{"U": 1.63}, {"U": 1.63}]}, "structure": {"cell": {"a": 3.521, "c": 10.411}, "sites": [["U", "2a", 0, 0, 0], ["Ni", "4d", 0, 0.5, 0.25], ["B", "4e", 0, 0, 0.3549], ["C", "2b", 0, 0, 0.5]], "relaxed_in": "r²SCAN", "starting_structure": "a calculated one from the Materials Project", "slab": {"atoms": 24, "thickness_A": 13.5, "surface_cell": {"a": 3.49, "b": 5.77, "gamma": 107.6}}}, "ground_state": {"method": "r²SCAN", "program": "dft", "energy_above_hull_meV_per_atom": 0, "magnetic_order": "antiferromagnetic"}, "notes_on_the_results": {"notes": ["Those differ slightly, which adds to the error of any difference between the runs, and can by itself fail a check.", "The final run leaves forces of up to 0.56 eV/Å, so the slab isn't fully relaxed.", "The cut breaks 20.8 U–Ni (3.13 to 3.16 Å), 10.4 Ni–B (2.08 Å), 10.4 Ni–Ni (2.49 Å), 10.4 U–C (2.49 Å) and 5.2 U–U (3.55 Å) bonds per nm², besides 20.8 U–B (2.91 to 2.92 Å) contacts, for the two new faces together.", "Another cut of this face gives 2.28 J/m².", "The remaining notes are on the crystal's structure and ground state.", "The ground state's moments on uranium are the spins alone, without the orbital moments that spin–orbit coupling brings. The real moments on uranium, and their order, may be quite different, and in many such metals they vanish.", "In its magnetic order, a distortion strains the crystal by up to 0.9%, which is averaged out in the structure that is given."]}, "run_times": {"this_property": ["The learned potential PET-OMat, first guess at the structure, which DFT may not use (12 atoms): 8 s on 4 vCPUs (AMD EPYC).", "The learned potential PET-OMat, screening and relaxations of candidate slabs, 3 runs (at most 96 atoms): from 95 s (1 face) to 7.3 min (12 faces) on 16 vCPUs (AMD EPYC), summing to 10 min.", "r²SCAN relaxation in a fixed cell, 3 runs (spin-polarised, cell with vacuum): from 62 s (24 atoms, 66 k-points, 4 steps) to 6.0 min (48 atoms, 42 k-points, 6 steps) on 16 vCPUs (AMD EPYC), summing to 12 min.", "r²SCAN single point, 7 runs (spin-polarised): from 55 s (12 atoms, 1,664 k-points) to 9.0 min (60 atoms, 64 k-points, cell with vacuum) on 16 vCPUs (AMD EPYC), summing to 23 min.", "r²SCAN relaxation in a fixed cell (24 atoms, 121 k-points, spin-polarised, cell with vacuum, 7 steps): 20 min on 16 vCPUs (AMD EPYC).", "r²SCAN single point, with its SCF unconverged (24 atoms, 256 k-points, spin-polarised, cell with vacuum): 24 min on 16 vCPUs (AMD EPYC).", "r²SCAN single point (24 atoms, 256 k-points, spin-polarised, cell with vacuum): 32 min on 32 vCPUs (AMD EPYC).", "Together these used 41 vCPU-hours.", "These runs were for 4 cuts of its faces together."]}}